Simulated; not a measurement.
{"formula": "Y5Ru4Ga", "space_group": "P4/mmm", "property": "orbital make-up of the electronic states", "method": {"name": "r²SCAN, with Löwdin's projections of the states", "program": "our DFT code", "known_error": "In our tests on 61 crystals, our DFT code and VASP agreed within 0.05 eV on a centre and 1 point on a share nine times in ten, but another choice of orbitals often changes a share by 10 to 60% of itself, and typically moves a centre by 0.1 eV, or by 0.3 for an early metal's d and 0.7 for a metal's p."}, "notes": ["Our DFT code projects the states on free atoms' orbitals, made orthogonal by Löwdin's method, and our own script averages over energy, so counts and shares are approximate.", "A shell's centre is the mean energy of the middle 80% of its filled states, over all its element's atoms, and its marks are the means around their 10% and 90% points. Its count includes its share of the bonds, so a formally empty shell has one too.", "Energies are from the Fermi level, and states are counted down to −12 eV, or −17 for Y 4d, Ga 4s and Ga 4p. A shell may have gaps between its marks, so its centre is a mean and needn't be a level. Weight in a distant band can pull a mark far out, and the centre too.", "Densities of states are of both spins, and are converged to about 5%, except beside narrow peaks and in dips. Those at the Fermi level are averaged over about 0.1 eV, so beside a steep edge they take in its tail.", "The rest of the states lies in shells that aren't named, such as most elements' outer s, or in no orbital, as between the atoms. Most metals' empty p shells aren't projected on, so their neighbours' counts and shares take in part of that weight.", "The d shell of Y is wide enough to take in part of the neighbours' states, so its weight in the filled states and at the Fermi level can be too high."], "structure": {"cell": {"a": 3.428, "c": 17.21}, "sites": [["Y", "1a", 0, 0, 0], ["Y", "2g", 0, 0, 0.1953], ["Y", "2g", 0, 0, 0.3891], ["Ru", "2h", 0.5, 0.5, 0.0989], ["Ru", "2h", 0.5, 0.5, 0.2968], ["Ga", "1d", 0.5, 0.5, 0.5]], "relaxed_in": "r²SCAN", "starting_structure": "a calculated one from the Alexandria database"}, "values": {"filled_shells": {"Y 4d": {"electrons_per_atom": 2.0, "centre_eV": -1.81, "lower_mark_eV": -3.3, "upper_mark_eV": -0.5}, "Ru 4d": {"electrons_per_atom": 7.5, "centre_eV": -1.47, "lower_mark_eV": -2.6, "upper_mark_eV": -0.6}, "Ga 4s": {"electrons_per_atom": 1.2, "centre_eV": -6.23, "lower_mark_eV": -7.6, "upper_mark_eV": -3.3}, "Ga 4p": {"electrons_per_atom": 2.2, "centre_eV": -1.85, "lower_mark_eV": -4.6, "upper_mark_eV": -0.3}}, "states_at_the_fermi_level_per_eV_per_atom": 0.57, "mean_states_per_eV_per_atom_in_ranges_from_the_fermi_level": {"−1.5 to 0 eV": 1.51, "−0.3 to 0 eV": 0.68, "0 to 0.3 eV": 0.5, "0 to 1.5 eV": 0.39}, "shares_at_the_fermi_level_percent": {"Y 4d": 36, "Ru 4d": 35, "Ga 4p": 9, "the rest": 19}, "states_at_the_fermi_level_per_eV_per_atom_of_its_element": {"Y 4d": 0.41, "Ru 4d": 0.5, "Ga 4s": 0.024, "Ga 4p": 0.53}}, "ground_state": {"method": "r²SCAN", "program": "our DFT code", "energy_above_hull_meV_per_atom": 38, "magnetic_order": "none"}, "notes_on_the_results": {"notes": ["Within 1.5 eV of the Fermi level the density of states, per eV and atom and averaged over about 0.1 eV, is highest (2.53) at the lower end of that range. Within 1.5 eV of the Fermi level it is lowest (0.27) at +0.80 eV."]}, "run_times": {"this_property": ["Our DFT code, r²SCAN single point with density of states (10 atoms, 300 k-points, 1,444-point k-mesh for the density of states): 14 s on 16 vCPUs (AMD EPYC)."]}}